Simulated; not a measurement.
{"formula": "MgSnTeO6", "space_group": "P-31c", "property": "lattice thermal conductivity", "of": {"temperature_K": 300}, "method": {"name": "the phonons' Boltzmann equation with three-phonon, four-phonon and isotope scattering, and wave-like tunnelling between branches, on forces from r²SCAN", "program": "The DFT code, phono3py 4.13 and FourPhonon 1.3, with our own scripts for the force constants", "known_error": "In our test of r²SCAN near 300 K on 44 crystals that are bonded in three dimensions, it lay typically 13% above single crystals' measured values and 50% above polycrystals', and one in ten was off by a factor of 2."}, "notes": ["The conductivity is a mean over directions, for the perfect lattice as it is at 0 K, whether or not that survives to this temperature.", "The force constants were fitted to the forces in 78 randomly displaced supercells, with Born charges found by perturbation theory with r²SCAN.", "The strongest bonds set the cubic forces' share, which says little of a loosely held atom.", "The carriers' medians are weighted by the heat that each mode carries, and that of the free path needn't be the product of the other two. These medians follow whichever modes still carry the heat, so more scattering can raise them.", "Branches are counted from the lowest at each wavevector.", "The phonons' mesh has 405 wavevectors, and a listed mode's share of the heat is that of all its equivalent wavevectors together. The modes nearest Γ also stand for the longer waves that the mesh misses, so their shares, and those of the lowest frequencies, depend on the mesh.", "Tunnelling between branches is in the conductivity, and is left out of the shares of the heat and of the medians.", "The crystal is taken as perfectly ordered, and any mixing of its elements on one kind of site, as in a solid solution, would usually lower the conductivity, and greatly if their masses differ widely.", "Wavevectors q are in the reciprocal axes of the conventional cell.", "The values leave out spin–orbit coupling.", "The remaining notes are on the crystal's structure and ground state.", "The gap of an oxide of Zn, Cd, In or tetravalent Sn in r²SCAN is often half the real one."], "values": {"conductivity_W_per_m_K": 22, "conductivity_by_axis_W_per_m_K": {"a": 20, "b": 20, "c": 25}, "isotopically_pure_conductivity_W_per_m_K": 22, "conductivity_in_100_nm_grains_W_per_m_K": 11, "conductivity_by_axis_within_one_100_nm_grain_W_per_m_K": {"a": 10, "b": 10, "c": 13}, "frequency_below_which_heat_is_carried_in_100_nm_grains_cm-1": {"50%": 117, "90%": 262}, "percent_of_heat_by_the_lowest_three_branches_in_100_nm_grains": 56, "lattice_thermal_diffusivity_mm2_per_s": 8.0, "isochoric_heat_capacity_MJ_per_m3_K": 2.69, "heat_carriers": {"median_free_path_nm": 86, "median_speed_km_per_s": 3.9, "median_lifetime_ps": 21, "percent_of_heat_capacity_that_carries_half_the_heat": 1.1}, "frequency_below_which_heat_is_carried_cm-1": {"50%": 83, "90%": 192}, "percent_of_heat_by_frequency_cm-1": {"0 to 50": 22, "50 to 100": 37, "100 to 150": 25, "150 to 200": 7, "200 to 250": 3, "250 to 300": 3, "over 300": 3}, "percent_of_heat_by_branch": {"1": 27, "2": 18, "3": 28, "4": 6, "5": 6, "6": 3, "7 to 54": 13}, "modes_that_carry_the_most_heat": [{"branch": 3, "at": "q = (1/9, 0, 0)", "equivalent_wavevectors": 6, "frequency_cm-1": 61, "speed_km_per_s": 7.0, "lifetime_ps": 54, "percent_of_heat": 7.1}, {"branch": 1, "at": "q = (1/9, 0, 1/5)", "equivalent_wavevectors": 12, "frequency_cm-1": 41, "speed_km_per_s": 3.5, "lifetime_ps": 120, "percent_of_heat": 6.9}, {"branch": 3, "at": "q = (1/9, 0, 1/5)", "equivalent_wavevectors": 12, "frequency_cm-1": 83, "speed_km_per_s": 7.0, "lifetime_ps": 24, "percent_of_heat": 5.2}, {"branch": 3, "at": "q = (0, 0, 1/5)", "equivalent_wavevectors": 2, "frequency_cm-1": 50, "speed_km_per_s": 6.5, "lifetime_ps": 120, "percent_of_heat": 4.5}, {"branch": 1, "at": "q = (1/9, 0, 0)", "equivalent_wavevectors": 6, "frequency_cm-1": 35, "speed_km_per_s": 4.1, "lifetime_ps": 81, "percent_of_heat": 3.6}, {"branch": 2, "at": "q = (1/9, 0, 1/5)", "equivalent_wavevectors": 12, "frequency_cm-1": 49, "speed_km_per_s": 4.3, "lifetime_ps": 37, "percent_of_heat": 3.0}, {"branch": 2, "at": "q = (1/9, 0, 0)", "equivalent_wavevectors": 6, "frequency_cm-1": 39, "speed_km_per_s": 4.6, "lifetime_ps": 46, "percent_of_heat": 2.6}, {"branch": 1, "at": "q = (1/9, 0, 2/5)", "equivalent_wavevectors": 12, "frequency_cm-1": 65, "speed_km_per_s": 3.9, "lifetime_ps": 44, "percent_of_heat": 2.4}], "heat_capacity_weighted_anharmonic_linewidth_percent_of_frequency": 0.73, "cubic_forces_at_classical_thermal_displacements_percent_of_harmonic": 13, "four_phonon_percent_of_heat_carrying_phonons_scattering": 2, "tunnelling_percent_of_conductivity": 2}, "structure": {"cell": {"a": 5.089, "c": 8.858}, "sites": [["Mg", "2c", "1/3", "2/3", 0.25], ["Sn", "2b", 0, 0, 0], ["Te", "2d", "2/3", "1/3", 0.25], ["O", "12i", 0.0181, 0.3511, 0.63]], "relaxed_in": "r²SCAN", "starting_structure": "a calculated one from the Alexandria database"}, "ground_state": {"method": "r²SCAN", "program": "dft", "energy_above_hull_meV_per_atom": 57, "magnetic_order": "none"}, "notes_on_the_results": {"notes": ["The conductivity would be 2% higher without four-phonon scattering, and 1% higher in the relaxation-time approximation.", "Our own correction for the longest sound waves, which phono3py's mesh samples poorly, gives 14% of the conductivity.", "The grains' walls are taken to scatter every phonon. The conductivity in grains includes 0.37 W/(m K) of tunnelling, which was calculated again with the walls' scattering added to the modes' widths. The values by axis within one grain include tunnelling.", "By the fitted force constants, the lowest optical mode at Γ is 154 cm⁻¹, moving the atoms mostly perpendicular to c, with 58% of its kinetic energy on Te, 31% on O and 11% on Mg; and the lowest mode of the waves that double the cell, at A, is 85 cm⁻¹, moving the atoms mostly perpendicular to c, with 35% of its kinetic energy on Te, 33% on Sn and 25% on O. A mode can be low because its atoms are heavy, so these shares needn't show which atom is held most loosely.", "A separate calculation of its harmonic spectrum, by frozen waves, found no imaginary mode at its own wavevectors.", "The remaining notes are on the crystal's structure and ground state.", "The crystal lies 57 meV per atom above another structure of this formula, one built by analogy with a form of MnSnTeO₆, in space group P321."]}, "run_times": {"this_property": ["Drawing of randomly displaced supercells: 2 s on 4 vCPUs (Intel Xeon).", "r²SCAN single point, 66 runs: from 5 s (72 atoms, 6 k-points) to 15 s (90 atoms, 2×2×2 k-mesh) on 16 vCPUs, summing to 9.2 min.", "r²SCAN single point, 16 runs (54 atoms): from 7 s (6 k-points) to 13 s (2×2×2 k-mesh) on 4 vCPUs (AMD EPYC), summing to 2.8 min.", "r²SCAN DFPT permittivity and Born charges with their ground state (18 atoms, 75 k-points, further k-points of its own for the field's response): 19 s on 16 vCPUs (AMD EPYC).", "phono3py and FourPhonon, phonon Boltzmann transport with three-phonon scattering and randomly sampled four-phonon processes, after a fit of force constants to given forces (18 atoms, 405 three-phonon q-points): 3.3 min on 16 vCPUs (AMD EPYC).", "Together these used 3.6 vCPU-hours."]}}